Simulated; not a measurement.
{"formula": "Ba2ZnN2", "space_group": "I4/mmm", "property": "point defect", "of": {"defect": "interstitial H"}, "method": {"name": "r²SCAN supercell at one k-point, searched from several starting structures in PBEsol, relaxed in VASP, given its energies by single points in our DFT code, corrected for its size, and set against HSE06's band edges", "program": "VASP 6.6.1 for the supercells' structures, with our DFT code for their energies, our DFT code for the band edges and the permittivity, and pydefect 0.10.1 for the correction", "known_error": "Hydrogen's levels were 0.07 eV from measured ones on average in eight semiconductors; formation energies were 0.5 eV off for Schottky and Frenkel pairs, nearly all in halides, and a like calculation of neutral oxygen vacancies was 0.8 eV off. All those tests but the oxygen vacancies' had VASP's energies for the supercells, and not our DFT code's. The cells weren't relaxed again in our DFT code, which would usually change the energies only slightly."}, "notes": ["Charges from +1 to −1 were calculated, in a supercell of 60 atoms whose images lie 11.8 Å apart. There, at one mean-value k-point, away from Γ, VASP relaxed nine defect structures with PBEsol, and then, with r²SCAN, the best at each charge that the defect held. A relaxation stops, often at its first step in the second functional, once it is predicted to gain under 4 meV more in the first or 8 meV in the second, and that gain is counted. One that runs out of steps may have up to 50 meV left. The size correction (after Kumagai and Oba) uses a static permittivity of 23 to 32 by axis.", "Only its likeliest places were calculated, so a lower one may have been missed. Only the nearest neighbours are listed, so longer bonds may be left out."], "values": {"host_band_gap_eV": 1.28, "stable_charges": [1, 0], "transition_levels": [{"charges": "+1/0", "above_valence_band_eV": 1.26, "below_conduction_band_eV": 0.01, "kind": "shallow donor"}], "formation_energy_with_fermi_level_at_valence_band_top_eV": {"+1": -0.5, "0": 0.76, "-1": 2.16}, "formation_energy_with_fermi_level_in_mid_gap_eV": 0.14, "growth_for_these_energies": {"favours_the_defect": "most", "chemical_potentials_from_elements_at_0_K_eV": {"H": -0.92}, "in_equilibrium_with": ["N₂ gas at 1000 K and 1 bar", "solid BaZn₅ from the Materials Project", "solid Ba₂NH from OQMD"]}}, "structure": {"cell": {"a": 4.175, "c": 12.904}, "sites": [["Ba", "4e", 0, 0, 0.3444], ["Zn", "2a", 0, 0, 0], ["N", "4e", 0, 0, 0.1409]], "relaxed_in": "r²SCAN", "starting_structure": "a measured one from the Crystallography Open Database"}, "ground_state": {"method": "r²SCAN", "program": "our DFT code", "energy_above_hull_meV_per_atom": 0, "magnetic_order": "none"}, "notes_on_the_results": {"notes": ["Aligned by the mean electrostatic potential, HSE06's valence-band top lies 0.47 eV below r²SCAN's, and its conduction-band bottom 0.14 eV above r²SCAN's, whose gap is 0.66 eV with the supercell's settings. Unless it is said below, a deep level stays put while those edges move, so its depth changes by that edge's shift.", "The formation energies and levels are from single points in our DFT code with r²SCAN, at the same k-point, on the structures that VASP relaxed: the perfect cell's and the defect's at charges of +1 and −1. The elements' energies are our DFT code's too, as the chemical potentials are. The structures, the spins, the orbitals that decide which states count and the band masses are VASP's. So are r²SCAN's own gap and band edges above.", "The level (+1/0) is shallow: no deeper state of its electron was found by a search that began in PBEsol, and a hydrogen-like model with a calculated band mass of 0.68 free-electron masses binds it by roughly 0.012 eV. No negative state was found to be stable in the gap (though the crossing (+1/−1) lies only 0.05 eV inside the conduction band).", "At a charge of +1, it has 1 N at 1.03 Å.", "At a charge of −1 it or the atoms near it can rearrange, but the best such structure that was found misses being stable by 0.12 eV where it comes nearest: it has 2 Zn at 2.01 to 2.05 Å and 4 Ba at 2.82 Å.", "From H₂ gas at 1000 K and 1 bar, whatever else that would form, H⁺ costs −0.71 eV with the Fermi level at the valence-band top.", "H₂ and N₂ are taken as no richer than at 1000 K and 1 bar, and all else is at 0 K. With the Fermi level less than 0.50 eV above the valence-band top its energy is below zero, so it would form until it had pushed the Fermi level back.", "The remaining notes are on the crystal's structure and ground state.", "At its size, the gap in r²SCAN is typically 20 to 40% too narrow, by our tests, and can be under half the real one."]}, "run_times": {"this_property": ["Our DFT code, r²SCAN single point (5 atoms, 100 k-points): 3 s on 4 vCPUs (Intel Xeon 6975P-C).", "Our DFT code, HSE06 single point with band energies (5 atoms, 147 k-points, bands at 1 k-point): 31 s on 16 vCPUs (AMD EPYC).", "Our DFT code, r²SCAN single point with band energies (5 atoms, 147 k-points, bands at 4 k-points): 6 s on 4 vCPUs (AMD EPYC).", "Our DFT code, r²SCAN DFPT Γ-point phonons, permittivity and Born charges with their ground state (5 atoms, 400 k-points, further k-points of its own for the field's response): 21 s on 16 vCPUs (AMD EPYC).", "pydefect, finite-size charge corrections, 9 runs: 2 to 3 s each on 4 vCPUs (AMD EPYC), summing to 24 s.", "Our DFT code, r²SCAN single point, 3 runs (1 k-point): from 24 s (61 atoms, charged cell) to 40 s (60 atoms) on 4 vCPUs (Intel Xeon), summing to 96 s.", "Its runs, timed or not, include those on the perfect crystal, and any on an element, but not those behind its hull of competing phases."]}}